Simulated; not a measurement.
{"formula": "Y2NiGe", "space_group": "P2_1/m", "property": "orbital make-up of the electronic states", "method": {"name": "r²SCAN, with Löwdin's projections of the states", "program": "our DFT code", "known_error": "In our tests on 61 crystals, our DFT code and VASP agreed within 0.05 eV on a centre and 1 point on a share nine times in ten, but another choice of orbitals often changes a share by 10 to 60% of itself, and typically moves a centre by 0.1 eV, or by 0.3 for an early metal's d and 0.7 for a metal's p."}, "notes": ["Our DFT code projects the states on free atoms' orbitals, made orthogonal by Löwdin's method, and our own script averages over energy, so counts and shares are approximate.", "A shell's centre is the mean energy of the middle 80% of its filled states, over all its element's atoms, and its marks are the means around their 10% and 90% points. Its count includes its share of the bonds, so a formally empty shell has one too.", "Energies are from the Fermi level, and states are counted down to −12 eV, or −17 for Y 4d, Ge 4s and Ge 4p. A shell may have gaps between its marks, so its centre is a mean and needn't be a level. Weight in a distant band can pull a mark far out, and the centre too.", "Densities of states are of both spins, and are converged to about 5%, except beside narrow peaks and in dips. Those at the Fermi level are averaged over about 0.1 eV, so beside a steep edge they take in its tail.", "The rest of the states lies in shells that aren't named, such as most elements' outer s, or in no orbital, as between the atoms. Most metals' empty p shells aren't projected on, so their neighbours' counts and shares take in part of that weight.", "The d shell of Y is wide enough to take in part of the neighbours' states, so its weight in the filled states and at the Fermi level can be too high."], "structure": {"cell": {"a": 5.802, "b": 4.128, "c": 7.734, "beta": 110.16}, "sites": [["Y", "2e", 0.2219, 0.25, 0.4458], ["Y", "2e", 0.2241, 0.25, 0.9121], ["Ni", "2e", 0.6289, 0.25, 0.2829], ["Ge", "2e", 0.6603, 0.25, 0.791]], "relaxed_in": "r²SCAN", "starting_structure": "a calculated one from the Alexandria database"}, "values": {"filled_shells": {"Y 4d": {"electrons_per_atom": 2.0, "centre_eV": -2.0, "lower_mark_eV": -5.6, "upper_mark_eV": -0.5}, "Ni 3d": {"electrons_per_atom": 8.9, "centre_eV": -1.81, "lower_mark_eV": -2.6, "upper_mark_eV": -1.0}, "Ge 4s": {"electrons_per_atom": 1.4, "centre_eV": -8.69, "lower_mark_eV": -9.2, "upper_mark_eV": -5.7}, "Ge 4p": {"electrons_per_atom": 3.3, "centre_eV": -2.39, "lower_mark_eV": -4.2, "upper_mark_eV": -0.6}}, "states_at_the_fermi_level_per_eV_per_atom": 0.26, "mean_states_per_eV_per_atom_in_ranges_from_the_fermi_level": {"−1.5 to 0 eV": 0.85, "−0.3 to 0 eV": 0.27, "0 to 0.3 eV": 0.54, "0 to 1.5 eV": 0.77}, "shares_at_the_fermi_level_percent": {"Y 4d": 50, "Ge 4p": 20, "Ni 3d": 17, "Ge 4s": 1, "the rest": 12}, "states_at_the_fermi_level_per_eV_per_atom_of_its_element": {"Y 4d": 0.26, "Ni 3d": 0.17, "Ge 4s": 0.007, "Ge 4p": 0.21}}, "ground_state": {"method": "r²SCAN", "program": "our DFT code", "energy_above_hull_meV_per_atom": 35, "magnetic_order": "none"}, "notes_on_the_results": {"notes": ["Within 1.5 eV of the Fermi level the density of states, per eV and atom and averaged over about 0.1 eV, is highest (1.30) at −0.80 eV. It stays above half of that from −2.23 to −0.43 eV, which reaches beyond those 1.5 eV. Within 1.5 eV of the Fermi level it is lowest (0.22) at −0.05 eV."]}, "run_times": {"this_property": ["Our DFT code, r²SCAN single point with density of states (8 atoms, 315 k-points, 1,728-point k-mesh for the density of states): 37 s on 16 vCPUs (AMD EPYC)."]}}